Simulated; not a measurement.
{"property": "core-level binding energies and their shifts (XPS)", "surface": "bare θ-TaN(0001), ending in Ta", "species": "EtOH (ethanol), after a reaction on the surface. It is split into C2H5O (bonded to the surface's Ta) and H (bonded to the surface's Ta). Within the adsorbate 1 O–H bond opened.", "structure_from": "r²SCAN+rVV10 in our DFT code relaxed it, after a search with a learned potential. That search was for the whole adsorbate and met this product on the way, so other products may lie lower, and the barrier to it wasn't calculated. In that functional it lies at -4.00 eV from the clean slab and the free adsorbate.", "series": ["Core levels of the products of the adsorption of water and the alcohols, ROH, on bare θ-TaN(0001), ending in Ta, changing the group R", "Core levels of the products of the adsorption of ethyl compounds, EtX, on bare θ-TaN(0001), ending in Ta, changing the head group X", "Core levels of the products of the adsorption of EtOH on the bare close-packed faces of TiN, TaN and WC, changing the compound"], "slab": "The slab was cut from the bulk crystal, with 7 atomic layers, and Ta outermost on both sides. The lowest 3 are held at the bulk's places. Here its cell has 48 Ta, 36 N, 2 C, O and 6 H in all, on 0.89 nm², which makes 1.12 of the added species per nm². θ-TaN has the structure of WC, and isn't the usual hexagonal phase, ε. Barrier films are mostly cubic or amorphous. The clean face is metastable, as a rearranged form of a slab of 84 atoms lies about 2.9 eV lower in r²SCAN+rVV10.", "definition": "A binding energy is the energy that takes one electron out of that atom's core shell, with the other electrons relaxed and the nuclei held, as in the main line of an X-ray photoelectron spectrum (XPS). It counts from the Fermi level. For a shift from a gas, the clean face's work function is added. A shift is this line less the other, so that a positive one is a higher binding energy. Its initial-state part is the change in the depth of the shell's Kohn–Sham level without a hole, and its final-state part is the rest, which is negative where the hole is better screened. Satellites, multiplets and vibrations are left out.", "method": "Plane-wave PAW DFT in VASP 6.6.1, in r²SCAN, RPBE and PBEsol, all on that one structure, with a cutoff of 450 eV, real-space projectors, Gaussian smearing of 0.15 eV, a shifted 3×3 mesh, and the Coulomb kernel cut off across the vacuum. The PAW files are Ta_pv, N_GW, C, O and H. Each energy is the difference of two self-consistent total energies, with and without the hole (ΔSCF). The hole is spherical and has no spin, and the rest of the core is frozen. The runs have no spin. The electron goes to the Fermi level. Our own classical correction, for a charge and its mirror image with the calculated dipole, takes out the repulsion of the hole's periodic images. Charges are Bader's, from critic2, and count the hole's own. They're only a rough guide to a shift, since a hole makes its atom's basin swell, and the border between two atoms of one element moves easily. So a species' gain of Bader electrons overstates what the hole draws from the slab, most of all where its atom is bonded to the surface. A bond here is a distance within about 0.4 Å of the sum of two covalent radii.", "scale": "The calculation gives only differences, so each functional is made to match one measured line of each element, which no shift depends on: O 1s at 539.9 eV in H2O gas (as given by Ozaki et al., 2016); C 1s at 290.84 eV in CH4 gas (as given by Wang and Chong, 2025); Ta 4f7/2 at 21.6 eV from the Fermi level in tantalum (as given by the X-Ray Data Booklet); N 1s at 405.52 eV in NH3 gas (as given by Jana and Herbert, 2023).", "known_errors": "Our lab check was on faces of metals, clean and with atoms or small molecules. r²SCAN missed 19 measured shifts of the substrate's own top atoms by 0.07 eV on average, or 20% of their mean size (RPBE by 0.06 eV and PBEsol by 0.06 eV), and by 0.1 at most, and had the right sign in 15 of the 15 of 0.2 eV or more. It missed 34 binding energies by 0.20 eV on average, or 0.05% (RPBE by 0.26 eV and PBEsol by 0.27 eV), and by 0.7 at most. In a change of those from one species or surface to another it missed by 0.29 eV, or 23% of the changes' mean size. That met our own marks. It had no case like this one, with such a species on this sort of substrate, so these values' errors may be larger. The scale of Ta is set in a metallic crystal, and carries over to other materials less well. On such scales r²SCAN's binding energies of gases were off from measurements by -0.1 to +0.1 eV for Sn, -1.2 to -0.3 eV for Ti, -1.1 to -0.3 eV for Cr, +0.3 to +0.4 eV for Fe and +0.2 to +0.9 eV for Co (at most 0.3%), and no other element was tested. A distance between such a line and another element's has that error too, and shifts between like compounds should be surer. On the molecules by which we chose the PAW files, r²SCAN's shifts differed on average from those of all-electron PySCF, whose whole core relaxes, by 0.03 eV for O (2%; 8 molecules; 0.05 eV in the final-state part alone), 0.05 eV for C (1%; 10 molecules; 0.03 eV in the final-state part alone), 0.19 eV for Ta (6%; 3 molecules; 0.07 eV in the final-state part alone) and 0.04 eV for N (1%; 8 molecules; 0.02 eV in the final-state part alone). In tests on Al, Cu or Ru, a line moved by 0.02 eV on average and 0.07 at most with the holes twice as far apart, at the same coverage (6 holes, in PBEsol); by 0.01 eV on average and 0.02 at most with a finer k-mesh (6 holes, in PBEsol); by 0.04 eV on average and 0.14 at most with a cutoff of 600 eV and exact projectors (6 holes, in r²SCAN). At the top of a tall species the holes' distance moved one by 0.11 eV. No thicker slab of a metal was tested. No shift of a surface species from a free molecule was checked against measurements, and such a one also has the error of the face's vacuum level. The lines are for this coverage, and include the field of the species in the other cells. In three PBEsol tests outside metals, a quarter of the coverage moved a line by 0.14 to 0.37 eV, or 14 to 27% of the species' change to the vacuum level. A line also depends on its structure: bonds 0.02 Å shorter moved one molecule's Hf 4f by 0.22 eV.", "substrate": {"about": "Its own lines are of a hole in a supercell of 128 atoms of the bulk crystal, at the slab's calculated lattice. The scales' crystals have lattices of their own, so even a pure metal's line can differ a little from the one that sets its scale.", "binding_energy_eV": {"Ta 4f7/2": {"r²SCAN": 23.52, "RPBE": 23.37, "PBEsol": 23.3}, "N 1s": {"r²SCAN": 397.9, "RPBE": 398.02, "PBEsol": 398.23}}, "clean_face's_work_function_eV": {"r²SCAN": 5.14, "RPBE": 4.93, "PBEsol": 5.16}, "work_function_with_the_species_in_r²SCAN_eV": 4.2}, "lines": [{"line": "O 1s", "atom": "O1", "which_is": "O in C2H5O, bonded to C, and to 3 Ta of the surface", "atoms_like_it_with_itself": 1, "bond_lengths_ang": {"C": [1.47], "surface Ta": [2.07, 2.25, 2.26]}, "height_over_the_clean_face's_outermost_heavy_atom_ang": 1.4, "binding_energy_eV": {"r²SCAN": 532.48, "RPBE": 532.55, "PBEsol": 532.74}, "shifts": [{"from": "free EtOH's O bonded to H and C", "eV": {"r²SCAN": -1.14, "RPBE": -1.25, "PBEsol": -0.94}, "initial-state_part_in_r²SCAN_eV": 3.04, "final-state_part_in_r²SCAN_eV": -4.18}], "in_r²SCAN": {"bader_charge_without_and_with_the_hole_e": [-1.23, -0.77], "species'_gain_of_bader_electrons_with_the_hole": 0.43, "correction_for_the_hole's_images_already_included_eV": -0.01}}, {"line": "C 1s", "atom": "C2", "which_is": "C in C2H5O, bonded to 2 H, O and C", "atoms_like_it_with_itself": 1, "bond_lengths_ang": {"H": [1.09, 1.09], "O": [1.47], "C": [1.5]}, "height_over_the_clean_face's_outermost_heavy_atom_ang": 2.8, "binding_energy_eV": {"r²SCAN": 286.5, "RPBE": 286.46, "PBEsol": 286.45}, "shifts": [{"from": "free EtOH's C bonded to 2 H, O and C", "eV": {"r²SCAN": -0.69, "RPBE": -0.86, "PBEsol": -0.75}, "initial-state_part_in_r²SCAN_eV": 1.93, "final-state_part_in_r²SCAN_eV": -2.62}], "in_r²SCAN": {"bader_charge_without_and_with_the_hole_e": [0.4, -0.66], "species'_gain_of_bader_electrons_with_the_hole": 0.44, "correction_for_the_hole's_images_already_included_eV": -0.06}}, {"line": "C 1s", "atom": "C3", "which_is": "C in C2H5O, bonded to 3 H and C", "atoms_like_it_with_itself": 1, "bond_lengths_ang": {"H": [1.09, 1.09, 1.09], "C": [1.5]}, "height_over_the_clean_face's_outermost_heavy_atom_ang": 3.5, "binding_energy_eV": {"r²SCAN": 284.92, "RPBE": 284.99, "PBEsol": 284.9}, "shifts": [{"from": "free EtOH's C bonded to 3 H and C", "eV": {"r²SCAN": -0.67, "RPBE": -0.79, "PBEsol": -0.71}, "initial-state_part_in_r²SCAN_eV": 1.5, "final-state_part_in_r²SCAN_eV": -2.17}], "in_r²SCAN": {"bader_charge_without_and_with_the_hole_e": [-0.03, -1.17], "species'_gain_of_bader_electrons_with_the_hole": 0.33, "correction_for_the_hole's_images_already_included_eV": -0.13}}, {"line": "Ta 4f7/2", "atom": "Ta4", "which_is": "surface Ta bonded to H and 3 N, and to O of the species", "atoms_like_it_with_itself": 2, "bond_lengths_ang": {"H": [2.06], "N": [2.23, 2.24, 2.25], "species O": [2.26]}, "height_over_the_clean_face's_outermost_heavy_atom_ang": 0.0, "binding_energy_eV": {"r²SCAN": 23.05, "RPBE": 23.01, "PBEsol": 23.0}, "shifts": [{"from": "the substrate's own line", "eV": {"r²SCAN": -0.47, "RPBE": -0.36, "PBEsol": -0.3}, "initial-state_part_in_r²SCAN_eV": -0.03, "final-state_part_in_r²SCAN_eV": -0.44}], "in_r²SCAN": {"bader_charge_without_and_with_the_hole_e": [1.13, 0.56], "correction_for_the_hole's_images_already_included_eV": 0.0}}, {"line": "Ta 4f7/2", "atom": "Ta5", "which_is": "surface Ta bonded to H and 3 N", "atoms_like_it_with_itself": 1, "bond_lengths_ang": {"H": [1.84], "N": [2.22, 2.25, 2.25]}, "height_over_the_clean_face's_outermost_heavy_atom_ang": 0.0, "binding_energy_eV": {"r²SCAN": 22.58, "RPBE": 22.55, "PBEsol": 22.55}, "shifts": [{"from": "the substrate's own line", "eV": {"r²SCAN": -0.94, "RPBE": -0.81, "PBEsol": -0.76}, "initial-state_part_in_r²SCAN_eV": -0.49, "final-state_part_in_r²SCAN_eV": -0.45}], "in_r²SCAN": {"bader_charge_without_and_with_the_hole_e": [0.96, 0.33], "correction_for_the_hole's_images_already_included_eV": 0.0}}, {"line": "Ta 4f7/2", "atom": "Ta6", "which_is": "surface Ta bonded to 3 N, and to O of the species", "atoms_like_it_with_itself": 1, "bond_lengths_ang": {"N": [2.22, 2.22, 2.26], "species O": [2.07]}, "height_over_the_clean_face's_outermost_heavy_atom_ang": 0.0, "binding_energy_eV": {"r²SCAN": 22.91, "RPBE": 22.86, "PBEsol": 22.85}, "shifts": [{"from": "the substrate's own line", "eV": {"r²SCAN": -0.62, "RPBE": -0.51, "PBEsol": -0.45}, "initial-state_part_in_r²SCAN_eV": -0.19, "final-state_part_in_r²SCAN_eV": -0.43}], "in_r²SCAN": {"bader_charge_without_and_with_the_hole_e": [1.06, 0.46], "correction_for_the_hole's_images_already_included_eV": 0.0}}], "agreement_of_the_functionals": {"shifts_whose_sign_they_agree_on": 6, "shifts_whose_sign_they_disagree_on": 0, "their_mean_span": "0.19 eV, or 25% of the shifts' mean size"}, "clean_face's_top_atoms'_binding_energies_in_r²SCAN_eV": ["Ta bonded to 3 N, 0.0 Å deep: 22.60", "Ta bonded to 6 N, 2.9 Å deep: 23.29"], "structure": {"about": "In Å, with z along the outward normal. The atoms with lines are numbered, and the rest of the species and the slab's nearest atoms follow.", "cell_ang": [[10.15, 0.0, 0.0], [-5.075, 8.79, 0.0], [0.0, 0.0, 24.0]], "atoms": ["O1 0.00 0.00 0.00", "C2 -0.04 -0.11 1.47", "C3 0.47 1.14 2.12", "Ta4 -1.05 1.49 -1.34", "Ta5 6.53 0.01 -1.37", "Ta6 1.56 0.01 -1.37", "H -0.13 2.01 1.84", "H 1.51 1.33 1.83", "H 0.43 1.02 3.20", "H 0.56 -0.99 1.71", "H -1.09 -0.31 1.72", "H 8.06 0.03 -0.34", "N 2.36 -1.46 -2.83", "N 2.36 1.47 -2.83", "N 4.87 0.01 -2.84", "N -2.73 1.48 -2.81", "N -0.20 2.94 -2.81", "N -0.19 0.01 -2.79", "N 7.42 -1.46 -2.81", "Ta -1.05 -1.47 -1.34", "Ta 1.50 0.01 -4.24", "Ta 6.58 0.01 -4.23", "Ta 4.04 -1.46 -1.37", "Ta 4.04 1.47 -1.37", "Ta -1.04 1.47 -4.23", "Ta -1.03 4.38 -1.36", "Ta -3.59 2.95 -1.37", "Ta 6.57 -2.93 -1.36", "Ta 1.51 2.96 -1.37", "Ta 1.51 -2.95 -1.37"]}, "run_times": ["the ground state of a slab in VASP, in PBEsol and then RPBE and then r²SCAN (93 atoms): 1,187 s on 16 vCPUs (Intel Xeon).", "a core hole of a slab in VASP, in PBEsol and then RPBE and then r²SCAN, 6 runs (93 atoms): 1,009 to 2,206 s each on 16 vCPUs (AMD EPYC, Intel Xeon)."]}